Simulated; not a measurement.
{"formula": "Re", "space_group": "P6_3/mmc", "property": "the elastic constants, and the bulk, shear and Young's moduli", "method": {"name": "small strains, starting from the crystal as relaxed in r²SCAN+D3", "program": "our DFT code", "run_in": "r²SCAN+D3", "as_run": ["Our DFT code strained the relaxed crystal, in r²SCAN+D3."], "in_general": "The cell is strained slightly along each independent direction, its atoms are relaxed, and the elastic constants are read from the stresses, in the ground state's own method and magnetic order. The moduli are Hill's means for a dense polycrystal at 0 K. They say how a perfect crystal gives at first, and nothing of when it yields or breaks. Our DFT code, VASP or ABINIT gives the forces and stresses, and our own scripts fit the constants to them. Outside our DFT code they also relax the atoms, and they correct VASP's stress for its cutoff."}, "notes": ["Our DFT code strained the relaxed crystal, in r²SCAN+D3."], "values": {"bulk_modulus_in_GPa": 401, "shear_modulus_in_GPa": 185, "Young's_modulus_in_GPa": 481}, "structure": {"cell": {"a": 2.75, "c": 4.449}, "sites": [["Re", "2c", "1/3", "2/3", 0.25]], "relaxed_in": "r²SCAN+D3", "starting_structure": "a measured one from the Crystallography Open Database"}, "notes_on_the_results": {"notes": ["Elastic constants in GPa (atoms relaxed under strains of about 2%, x along a and y in the plane of a and b): C₁₁ = 669, C₁₂ = 304, C₁₃ = 233, C₃₃ = 728, C₄₄ = 162.", "A polycrystal, by Hill's mean: bulk modulus 401 GPa, shear modulus 185 GPa, Young's modulus 481 GPa, Poisson's ratio 0.30."]}, "run_times": {"this_calculation": ["Our DFT code, r²SCAN+D3 relaxation in a fixed cell for the elastic constants, 4 runs (2 atoms, 16,200 k-points): from 4 s (1 step) to 53 s (8 steps) on 16 vCPUs (AMD EPYC), summing to 95 s."]}}